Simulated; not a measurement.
{"guest": "Pd", "face": "CoAl(110)", "about": "Pd in place of Al, from the face inwards. That bears on whether it gathers at the face of a growing film of CoAl, or is buried in it. The face was cut from the crystal with a = 2.84 Å, with Al and Co outermost. It's the face that NiAl and RhAl have lowest in rev-vdW-DF2, and its surface energy is 5% above that of CoAl's own lowest, (210), at the middle of the film's range of chemical potentials. In r²SCAN+rVV10 a thinner clean slab has a lower magnetic state, which isn't used.", "method": "Plane-wave PAW DFT in VASP 6.6.1, with its usual datasets at 450 eV. rev-vdW-DF2 made the structures, from the proposals of the learned potential PET-MAD. RPBE, BEEF-vdW and r²SCAN+rVV10 are single points on those, with all lengths scaled to each one's own lattice. The face is an ideal one, in a small cell with no other defect, and energies are electronic unless they say otherwise. The slab is Al36Co36, 10.1 Å thick with its lowest 24 atoms held, in a cell of 0.68 nm² by 23.5 Å. Its k-mesh is 3×3 for structures and 4×4 shifted for energies, which are extrapolated from a Gaussian smearing of 0.2 eV, and have a dipole correction. The slab's runs have no spin, and each state was tested for a magnet from one start in rev-vdW-DF2. Against rev-vdW-DF2's, lengths are +1.3% in RPBE, +0.7% in BEEF-vdW, -0.7% in r²SCAN+rVV10. The guest is counted from solid Pd, and the atom that it replaces from solid Al, which needn't be in equilibrium with this compound.", "search": "One Al atom was replaced in each of 3 of its planes. At each site, PET-MAD relaxed 32 starts up to 1.5 Å off the site, and DFT the lowest one or two that stayed within 2.4 Å of it and left the other atoms on theirs. Any structure in which whole planes of the film had slid was set aside, even if lower, since these values are for the unfaulted film. The guest may be lower between the atoms, on top of the face, or where a neighbour has filled the site, none of which is sought here, and nor is any barrier.", "known_errors": ["Our check against measurements, mostly quoted ones, had only lone atoms in pure metals, with no halogen and only two on a lattice site. It added the interstitials' zero-point energies. For the deepest H's energy against the enthalpy of solution in the bulk, in 14 cases (H), rev-vdW-DF2 was off by a mean 0.11 eV (24% of their mean size), and by 21% in the changes between them, which met our mark. The first figure is 42% in RPBE, 52% in BEEF-vdW and 23% in r²SCAN+rVV10. For the face's state against the deepest, beside the enthalpy of segregation, in 15 cases (C, S, Si and H), rev-vdW-DF2 was off by a mean 0.29 eV (23% of their mean size), and by 56% in the changes between them, which missed our mark. The first figure is 25% in RPBE, 25% in BEEF-vdW and 30% in r²SCAN+rVV10. Those on a lattice site were off by 0.70 eV (50%) and 0.75 eV (79%), against measurements that we had marked beforehand as weak.", "In random samples, the differences between a case's states and tops moved by a mean 0.01 eV (1% of their mean size) and at most 0.10 eV, in 174 cases, with two more k-points each way in rev-vdW-DF2. Lone atoms' formation energies then moved by a mean 0.01 eV (1% of their mean size) and at most 0.14 eV, in 171 cases. The Bader charges' grid wasn't tested.", "Our DFT code, a second code with its own datasets, differed on the energies between states and tops by a mean 0.02 eV (1% of their mean size) and at most 0.14 eV, in 122 cases, and in r²SCAN+rVV10 by a mean 0.02 eV (1% of their mean size) and at most 0.15 eV, in 122 cases. It didn't repeat the formation energies.", "On lattice sites, a larger slab moved those differences in rev-vdW-DF2 by a mean 0.11 eV (13% of their mean size) and at most 0.53 eV, in 18 cases, and the formation energies by a mean 0.09 eV (5% of their mean size) and at most 0.59 eV, in 20 cases.", "Between the atoms, a larger slab moved those differences in rev-vdW-DF2 by a mean 0.08 eV (4% of their mean size) and at most 0.37 eV, in 9 cases, and the formation energies by a mean 0.05 eV (4% of their mean size) and at most 0.20 eV, in 9 cases.", "With three times the starts, on the same potential, 1 of 119 states and 1 of 15 tops were new or over 0.05 eV lower."], "sites": [{"site_under_the_outermost_atoms_Å": 0.0, "the_guest_lies": "in the site", "formation_energy_eV": {"rev-vdW-DF2": 1.51, "RPBE": 1.32, "BEEF-vdW": 1.42, "r²SCAN+rVV10": 1.72, "range": "0.40 eV, 27% of their mean size", "signs": "agree"}, "energy_over_that_at_4.1_Å_eV": {"rev-vdW-DF2": -0.58, "RPBE": -0.71, "BEEF-vdW": -0.77, "r²SCAN+rVV10": -0.8, "range": "0.22 eV, 31% of their mean size", "signs": "agree"}, "in_rev-vdW-DF2": {"move_off_the_site_Å": 0.03, "height_over_the_clean_face's_outermost_atoms_Å": 0.03, "nearest_neighbours_Å": {"Co": [2.52, 2.52, 2.52, 2.53, 2.59, 2.59], "Al": [2.76, 2.76, 2.94, 2.95]}, "bader_charge_e": -0.59, "largest_move_of_a_film_atom_Å": 0.08, "it_and_its_neighbours_Å": "Pd 0.00 0.00 0.03; Co 2.42 -0.65 -0.22; Co -2.42 0.65 -0.22; Co 1.48 2.03 -0.21; Co -1.48 -2.03 -0.21; Co -0.47 1.33 -2.13; Co 0.47 -1.33 -2.13; Al -0.92 2.60 0.01; Al 0.92 -2.60 0.01; Al 1.89 0.67 -2.12; Al -1.89 -0.67 -2.12"}}, {"site_under_the_outermost_atoms_Å": 2.1, "the_guest_lies": "in the site", "formation_energy_eV": {"rev-vdW-DF2": 1.98, "RPBE": 1.93, "BEEF-vdW": 2.1, "r²SCAN+rVV10": 2.42, "range": "0.49 eV, 23% of their mean size", "signs": "agree"}, "energy_over_that_at_4.1_Å_eV": {"rev-vdW-DF2": -0.11, "RPBE": -0.1, "BEEF-vdW": -0.09, "r²SCAN+rVV10": -0.11, "range": "0.02 eV, 20% of their mean size", "signs": "agree"}, "in_rev-vdW-DF2": {"move_off_the_site_Å": 0.03, "height_over_the_clean_face's_outermost_atoms_Å": -2.09, "nearest_neighbours_Å": {"Co": [2.46, 2.46, 2.5, 2.5, 2.5, 2.5, 2.54, 2.54], "Al": [2.81, 2.81, 2.84, 2.84, 2.85, 2.85]}, "bader_charge_e": -0.68, "largest_move_of_a_film_atom_Å": 0.12, "it_and_its_neighbours_Å": "Pd 0.00 0.00 -2.09; Co 0.51 -1.44 -0.15; Co -0.51 1.44 -0.15; Co -1.42 -2.06 -2.12; Co 1.42 2.06 -2.12; Co 2.40 -0.70 -2.12; Co -2.40 0.70 -2.12; Co 0.48 -1.37 -4.17; Co -0.48 1.37 -4.17; Al -1.86 -0.66 -4.09; Al 1.86 0.66 -4.09; Al -0.95 2.67 -2.13; Al 0.94 -2.67 -2.13; Al -1.86 -0.65 -0.03; Al 1.86 0.66 -0.03"}}, {"site_under_the_outermost_atoms_Å": 4.1, "the_guest_lies": "in the site", "formation_energy_eV": {"rev-vdW-DF2": 2.09, "RPBE": 2.03, "BEEF-vdW": 2.19, "r²SCAN+rVV10": 2.53, "range": "0.50 eV, 23% of their mean size", "signs": "agree"}, "in_rev-vdW-DF2": {"move_off_the_site_Å": 0.03, "height_over_the_clean_face's_outermost_atoms_Å": -4.1, "nearest_neighbours_Å": {"Co": [2.51, 2.51, 2.52, 2.52, 2.52, 2.52, 2.53, 2.53], "Al": [2.79, 2.79, 2.81, 2.81, 2.83, 2.83]}, "bader_charge_e": -0.74, "largest_move_of_a_film_atom_Å": 0.09, "it_and_its_neighbours_Å": "Pd 0.00 0.00 -4.10; Co 0.49 -1.38 -2.06; Co -0.49 1.38 -2.06; Co 2.42 -0.69 -4.13; Co -2.42 0.69 -4.13; Co 1.45 2.06 -4.13; Co -1.45 -2.06 -4.13; Co 0.48 -1.36 -6.17; Co -0.48 1.36 -6.17; Al 1.87 0.66 -2.13; Al -1.87 -0.66 -2.13; Al 0.94 -2.65 -4.11; Al -0.94 2.65 -4.11; Al 1.87 0.66 -6.11; Al -1.87 -0.66 -6.11"}}], "doubts": ["Some of these results are doubtful; see the notes after them."], "notes_on_the_results": {"doubts": ["The state at 2.1 Å is 0.03 eV lower with spin in rev-vdW-DF2, with a moment of 2.6 μB. Every method's energy includes that gain, and the structure wasn't relaxed with it."]}, "run_times": ["rev-vdW-DF2 single points on a crystal at several volumes in VASP, 3 runs (1 to 2 atoms): 338 to 374 s each on 16 vCPUs (AMD EPYC).", "RPBE single points on a crystal at several volumes in VASP, 3 runs (1 to 2 atoms): 19 to 25 s each on 16 vCPUs (AMD EPYC).", "BEEF-vdW single points on a crystal at several volumes in VASP, 3 runs (1 to 2 atoms): 225 to 388 s each on 16 vCPUs (AMD EPYC, Intel Xeon).", "r²SCAN+rVV10 single points on a crystal at several volumes in VASP, 3 runs (1 to 2 atoms): 83 to 100 s each on 16 vCPUs (AMD EPYC).", "a search with the learned potential PET-MAD, 4 runs (72 atoms): 57 to 66 s each on 16 vCPUs (AMD EPYC).", "rev-vdW-DF2 relaxation of a slab in VASP, with the learned potential PET-MAD choosing the steps, 5 runs (72 atoms): 583 to 1,156 s each on 16 vCPUs (AMD EPYC, Intel Xeon).", "rev-vdW-DF2 single point on a slab in VASP, with Bader's charges by critic2, 4 runs (72 atoms): 577 to 696 s each on 16 vCPUs (AMD EPYC, Intel Xeon).", "RPBE, BEEF-vdW and r²SCAN+rVV10 single points on a slab in VASP, 4 runs (72 atoms): 1,936 to 3,541 s each on 16 vCPUs (AMD EPYC).", "rev-vdW-DF2 test for spin in VASP, 4 runs (72 atoms): 4,205 to 9,674 s each on 16 vCPUs (AMD EPYC, Intel Xeon)."]}